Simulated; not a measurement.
{"series": "Ions by the loss of OMe from Hf(OMe)ₙ, in the gas", "what_changes": "the number of OMe ligands, n", "about": "These values are gathered from the members' own records, and the series may have further members that aren't given here. A pair of members is compared in the methods that have both. The methods disagree on it if two put it in opposite orders, each by more than any stated margin, and it's otherwise too close to tell if one is within that margin. Signs are counted likewise. A percentage is null where the mean size is within the margin. Agreement between methods doesn't show that they're right.", "quantities": [{"quantity": "the threshold at 0 K of dissociative attachment, with the electron on what is lost, in eV", "methods_and_checks": ["A threshold is the least energy that an electron has to bring for the parts at rest, with no barrier or resonance calculated, and a negative one means that the step gives out energy. Single points in PySCF, in a triple-zeta basis with diffuse functions (quadruple zeta for CCSD(T)), on ωB97X-D3(BJ) structures, with a shared spin–orbit shift and, unless the value is vertical, zero-point energy. A member may never have been made. Each ion has the lowest form that any start reached. Other isomers weren't searched for, and may lie lower. Thresholds of attachment aren't checked against measurements."], "members": [{"member": "e⁻ + Hf(OMe) → Hf + OCH3⁻", "note": "One determinant may give only part of the spin–orbit lowering of the free Hf, so thresholds that produce it may be too high.", "ωB97M-V": 3.69, "PBE0-D3(BJ)": 3.7, "r²SCAN-D4": 3.73, "B2GP-PLYP-D3(BJ)": 3.8, "CCSD(T)": 3.79}, {"member": "e⁻ + Hf(OMe)2 → Hf(OMe) + OCH3⁻", "ωB97M-V": 3.66, "PBE0-D3(BJ)": 3.59, "r²SCAN-D4": 3.43, "B2GP-PLYP-D3(BJ)": 3.8, "CCSD(T)": 3.72}, {"member": "e⁻ + Hf(OMe)3 → Hf(OMe)2 + OCH3⁻", "ωB97M-V": 3.25, "PBE0-D3(BJ)": 3.47, "r²SCAN-D4": 3.8, "B2GP-PLYP-D3(BJ)": 3.38, "CCSD(T)": 3.27}, {"member": "e⁻ + Hf(OMe)4 → Hf(OMe)3 + OCH3⁻", "ωB97M-V": 3.62, "PBE0-D3(BJ)": 3.5, "r²SCAN-D4": 3.46, "B2GP-PLYP-D3(BJ)": 3.66, "CCSD(T)": 3.62}], "agreement": {"margin": 0.05, "all methods": {"on_each_member's_sign": {"agree": 4, "disagree": 0}, "on_each_pair's_order": {"agree": 1, "disagree": 3, "too_close_to_tell": 2}}, "PBE0-D3(BJ) against ωB97M-V": {"on_each_member's_sign": {"agree": 4, "disagree": 0}, "on_each_pair's_order": {"agree": 3, "disagree": 0, "too_close_to_tell": 3}, "mean_difference": 0.01, "mean_absolute_difference_as_percent_of_the_mean_size": 3.0, "mean_absolute_difference_in_changes_between_members_as_percent_of_their_mean_size": 80.9}, "r²SCAN-D4 against ωB97M-V": {"on_each_member's_sign": {"agree": 4, "disagree": 0}, "on_each_pair's_order": {"agree": 1, "disagree": 3, "too_close_to_tell": 2}, "mean_difference": 0.05, "mean_absolute_difference_as_percent_of_the_mean_size": 6.9, "mean_absolute_difference_in_changes_between_members_as_percent_of_their_mean_size": 186.8}, "B2GP-PLYP-D3(BJ) against ωB97M-V": {"on_each_member's_sign": {"agree": 4, "disagree": 0}, "on_each_pair's_order": {"agree": 4, "disagree": 0, "too_close_to_tell": 2}, "mean_difference": 0.105, "mean_absolute_difference_as_percent_of_the_mean_size": 3.0, "mean_absolute_difference_in_changes_between_members_as_percent_of_their_mean_size": 23.5}, "CCSD(T) against ωB97M-V": {"on_each_member's_sign": {"agree": 4, "disagree": 0}, "on_each_pair's_order": {"agree": 4, "disagree": 0, "too_close_to_tell": 2}, "mean_difference": 0.045, "mean_absolute_difference_as_percent_of_the_mean_size": 1.3, "mean_absolute_difference_in_changes_between_members_as_percent_of_their_mean_size": 25.0}}}, {"quantity": "the threshold at 0 K of dissociative ionisation, in eV", "methods_and_checks": ["A threshold is the least energy that an electron has to bring for the parts at rest, with no barrier or resonance calculated, and a negative one means that the step gives out energy. Single points in PySCF, in a triple-zeta basis with diffuse functions (quadruple zeta for CCSD(T)), on ωB97X-D3(BJ) structures, with a shared spin–orbit shift and, unless the value is vertical, zero-point energy. A member may never have been made. Each ion has the lowest form that any start reached. Other isomers weren't searched for, and may lie lower. The check that follows covers only the members that are marked as within it. On 16 measured thresholds of dissociative ionisation (of halomethanes, three hydrides and three carbonyls), ωB97M-V is off by a mean of 0.25 eV (2.1%), which passes the limit of 3% that was set beforehand, as do its trends."], "members": [{"member": "e⁻ + Hf(OMe) → Hf⁺ + OCH3 + 2 e⁻", "note": "In ωB97M-V, Hf⁺ is a mixture of spins (⟨S²⟩ is 0.91, against 0.75 for a pure doublet), and no energy is corrected for that. One determinant may give only part of the spin–orbit lowering of the free Hf⁺, so thresholds that produce it may be too high.", "ωB97M-V": 11.6, "PBE0-D3(BJ)": 11.65, "r²SCAN-D4": 11.66, "B2GP-PLYP-D3(BJ)": 11.8, "CCSD(T)": 11.76}, {"member": "e⁻ + Hf(OMe)2 → Hf(OMe)⁺ + OCH3 + 2 e⁻", "note": "In the reference determinant of CCSD(T), Hf(OMe)⁺ is a mixture of spins (⟨S²⟩ is 0.44, against 0.00 for a pure singlet), which makes CCSD(T) less sure.", "ωB97M-V": 11.23, "PBE0-D3(BJ)": 11.09, "r²SCAN-D4": 10.92, "B2GP-PLYP-D3(BJ)": 11.33, "CCSD(T)": 11.41}, {"member": "e⁻ + Hf(OMe)3 → Hf(OMe)2⁺ + OCH3 + 2 e⁻", "ωB97M-V": 11.03, "PBE0-D3(BJ)": 10.85, "r²SCAN-D4": 10.92, "B2GP-PLYP-D3(BJ)": 11.03, "CCSD(T)": 11.16}, {"member": "e⁻ + Hf(OMe)4 → Hf(OMe)3⁺ + OCH3 + 2 e⁻", "ωB97M-V": 11.02, "PBE0-D3(BJ)": 10.84, "r²SCAN-D4": 10.84, "B2GP-PLYP-D3(BJ)": 11.06, "CCSD(T)": 11.12}], "agreement": {"margin": 0.05, "all methods": {"on_each_member's_sign": {"agree": 4, "disagree": 0}, "on_each_pair's_order": {"agree": 4, "disagree": 0, "too_close_to_tell": 2}}, "PBE0-D3(BJ) against ωB97M-V": {"on_each_member's_sign": {"agree": 4, "disagree": 0}, "on_each_pair's_order": {"agree": 5, "disagree": 0, "too_close_to_tell": 1}, "mean_difference": -0.112, "mean_absolute_difference_as_percent_of_the_mean_size": 1.2, "mean_absolute_difference_in_changes_between_members_as_percent_of_their_mean_size": 37.6}, "r²SCAN-D4 against ωB97M-V": {"on_each_member's_sign": {"agree": 4, "disagree": 0}, "on_each_pair's_order": {"agree": 4, "disagree": 0, "too_close_to_tell": 2}, "mean_difference": -0.135, "mean_absolute_difference_as_percent_of_the_mean_size": 1.5, "mean_absolute_difference_in_changes_between_members_as_percent_of_their_mean_size": 60.8}, "B2GP-PLYP-D3(BJ) against ωB97M-V": {"on_each_member's_sign": {"agree": 4, "disagree": 0}, "on_each_pair's_order": {"agree": 5, "disagree": 0, "too_close_to_tell": 1}, "mean_difference": 0.085, "mean_absolute_difference_as_percent_of_the_mean_size": 0.8, "mean_absolute_difference_in_changes_between_members_as_percent_of_their_mean_size": 34.0}, "CCSD(T) against ωB97M-V": {"on_each_member's_sign": {"agree": 4, "disagree": 0}, "on_each_pair's_order": {"agree": 5, "disagree": 0, "too_close_to_tell": 1}, "mean_difference": 0.143, "mean_absolute_difference_as_percent_of_the_mean_size": 1.3, "mean_absolute_difference_in_changes_between_members_as_percent_of_their_mean_size": 13.9}}}, {"quantity": "the threshold at 0 K of dissociative attachment, with the electron on what remains, in eV", "methods_and_checks": ["A threshold is the least energy that an electron has to bring for the parts at rest, with no barrier or resonance calculated, and a negative one means that the step gives out energy. Single points in PySCF, in a triple-zeta basis with diffuse functions (quadruple zeta for CCSD(T)), on ωB97X-D3(BJ) structures, with a shared spin–orbit shift and, unless the value is vertical, zero-point energy. A member may never have been made. Each ion has the lowest form that any start reached. Other isomers weren't searched for, and may lie lower. Thresholds of attachment aren't checked against measurements."], "members": [{"member": "e⁻ + Hf(OMe)3 → Hf(OMe)2⁻ + OCH3", "ωB97M-V": 4.61, "PBE0-D3(BJ)": 4.58, "r²SCAN-D4": 4.69, "B2GP-PLYP-D3(BJ)": 4.78, "CCSD(T)": 4.68}, {"member": "e⁻ + Hf(OMe)4 → Hf(OMe)3⁻ + OCH3", "ωB97M-V": 4.75, "PBE0-D3(BJ)": 4.59, "r²SCAN-D4": 4.63, "B2GP-PLYP-D3(BJ)": 4.79, "CCSD(T)": 4.68}], "agreement": {"margin": 0.05, "all methods": {"on_each_member's_sign": {"agree": 2, "disagree": 0}, "on_each_pair's_order": {"agree": 0, "disagree": 1}}, "PBE0-D3(BJ) against ωB97M-V": {"on_each_member's_sign": {"agree": 2, "disagree": 0}, "on_each_pair's_order": {"agree": 0, "disagree": 0, "too_close_to_tell": 1}, "mean_difference": -0.095, "mean_absolute_difference_as_percent_of_the_mean_size": 2.0, "mean_absolute_difference_in_changes_between_members_as_percent_of_their_mean_size": 92.9}, "r²SCAN-D4 against ωB97M-V": {"on_each_member's_sign": {"agree": 2, "disagree": 0}, "on_each_pair's_order": {"agree": 0, "disagree": 1}, "mean_difference": -0.02, "mean_absolute_difference_as_percent_of_the_mean_size": 2.1, "mean_absolute_difference_in_changes_between_members_as_percent_of_their_mean_size": 142.9}, "B2GP-PLYP-D3(BJ) against ωB97M-V": {"on_each_member's_sign": {"agree": 2, "disagree": 0}, "on_each_pair's_order": {"agree": 0, "disagree": 0, "too_close_to_tell": 1}, "mean_difference": 0.105, "mean_absolute_difference_as_percent_of_the_mean_size": 2.2, "mean_absolute_difference_in_changes_between_members_as_percent_of_their_mean_size": 92.9}, "CCSD(T) against ωB97M-V": {"on_each_member's_sign": {"agree": 2, "disagree": 0}, "on_each_pair's_order": {"agree": 0, "disagree": 0, "too_close_to_tell": 1}, "mean_difference": 0.0, "mean_absolute_difference_as_percent_of_the_mean_size": 1.5, "mean_absolute_difference_in_changes_between_members_as_percent_of_their_mean_size": 100.0}}}]}